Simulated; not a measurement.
{"molecule": "SeI3", "what": "The cross section and rate for the ionisation of selenium triiodide by electrons, with its polarisability, in the gas", "formula": "I3Se", "about": "Each species is calculated as one molecule in vacuum, in its lowest form found. Molecules are chosen to fill series, and some have never been made.", "series": ["The ions of MI3, in the gas", "The ions of SeX3, in the gas", "The ions of SeIₙ, in the gas"], "method": {"structure": "The lowest form found of the neutral, a doublet, from starts that the learned potential OrbMol-v2 proposed. It was relaxed in ωB97X-D3(BJ), in PySCF.", "cross_section": "The binary-encounter-Bethe (BEB) model of Kim and Rudd (Phys. Rev. A 50, 3954), a formula with no fitted constant, on the binding and kinetic energies of Hartree–Fock orbitals from PySCF 2.15.1. Those are in def2-TZVP. The level with the largest share (89%) of the orbital that ωB97X-D3(BJ)'s ion lacks is moved to ωB97M-V's vertical ionisation energy, as is any that lies above that, and the others keep Hartree–Fock's energies, which are often too deep. The rates depend strongly on those levels, so they're rougher than the peak. It's the total over all the ions that a collision gives, but leaves out excitation followed by autoionisation. Orbitals of like energies are listed together. Atoms beyond Ne have that basis uncontracted, and SBKJC core potentials, after Huo and Kim (Chem. Phys. Lett. 319, 576). Ionisation from those cores is left out.", "on_G₀W₀'s_levels": "The same sum, on ωB97X-D3(BJ)'s orbitals in that basis, with their binding energies from PySCF's G₀W₀ (density-fitted, by analytic continuation), and with no level moved. Each estimates a band of the photoelectron spectrum, without spin–orbit coupling, though beyond about 20 eV a real band often breaks up into satellites. Levels that DFT puts deeper than 40 eV only keep DFT's energies, and are marked so. A level's make-up is Löwdin's, in the free atoms' orbitals. Each spin has levels of its own, which only roughly stand for the ion's multiplets.", "dipole_and_polarisability": "ωB97M-V without its VV10 term, in PySCF, with all electrons in x2c-TZVPPall and diffuse functions. The polarisability is the electronic part alone, from the dipole in small static fields."}, "checks_against_measurements": ["On 13 measured peak cross sections of main-group molecules (etchants, CO2 and halides of Si, Ga, Ge and Sn), BEB on Hartree–Fock's levels is off by a mean of 1.54 Å² (20.6%), and it misses the limits that were set beforehand (20% in values, 50% in their differences, and 85% of those with the right sign). Its mean signed error is -9.8%, and its largest is 3.71 Å². Its differences between related molecules are 38% off, and 10 of the 11 that are clearly not zero have the right sign. On those 13, BEB on G₀W₀'s levels is off by 22.7%, and misses the limits too. On 7 more (alcohols, oxides of nitrogen and C2H2), which are too few to judge, the two are off by 12.5% and 20.6%, or 16.1% and 19.5% with a rough value for SiMe4.", "The rates, and the cross sections away from the peak, aren't checked.", "On 240 measured photoelectron bands up to 20 eV, of 50 small closed-shell molecules with no metal (matched in order), G₀W₀ is off by a mean of 0.24 eV (1.6%) and at most 1.0 eV, which passes the limit of 3% that was set beforehand. On 58 measured first bands of closed shells, many with heavy atoms, G₀W₀ is off by a mean of 0.15 eV (1.3%) and at most 0.5 eV, which passes the limit of 3% that was set beforehand. Radicals' aren't checked.", "On 16 measured polarisabilities (of hydrides, halides, three metallocenes and OsO4), ωB97M-V is off by a mean of 0.31 Å³ (3.6%), which passes the limit of 6% that was set beforehand, as do its trends. It had no case like this one, so this counts as unchecked."], "vertical_ionisation_energy_eV": {"ωB97M-V": 8.17, "PBE0-D3(BJ)": 8.14, "r²SCAN-D4": 8.08, "B2GP-PLYP-D3(BJ)": 8.05, "CCSD(T)": 7.95}, "Hartree–Fock_orbitals_[binding_eV,kinetic_eV,electrons]": [[9.0, 17.8, 1, "moved to the ionisation energy"], [9.6, 15.6, 1], [10.0, 14.7, 2], [10.2, 13.9, 3], [10.6, 13.4, 2], [10.9, 13.3, 2], [11.3, 12.8, 1], [11.5, 12.5, 1], [12.7, 12.4, 1], [13.7, 13.8, 2], [14.1, 14.0, 2], [14.5, 13.0, 1], [22.0, 12.9, 1], [22.8, 13.2, 1], [24.2, 10.4, 2], [25.0, 10.4, 2], [28.3, 9.1, 2]], "BEB_cross_section_Å²": {"10 eV": 0.324, "12 eV": 2.24, "15 eV": 5.92, "20 eV": 11.0, "30 eV": 16.5, "50 eV": 19.4, "70 eV": 19.1, "100 eV": 17.4, "200 eV": 12.5, "500 eV": 6.83, "1000 eV": 4.01}, "its_peak": {"eV": 54, "Å²": 19.5}, "BEB_rate_coefficient_for_Maxwellian_electrons_m³_per_s": {"kT = 2 eV": {"value": 1.1e-15, "with_the_methods'_highest_and_lowest_ionisation_energies": [1.1e-15, 1.1e-15]}, "kT = 3 eV": {"value": 7.5e-15, "with_the_methods'_highest_and_lowest_ionisation_energies": [7.5e-15, 7.7e-15]}, "kT = 5 eV": {"value": 4.1e-14, "with_the_methods'_highest_and_lowest_ionisation_energies": [4.1e-14, 4.2e-14]}, "kT = 10 eV": {"value": 1.8e-13, "with_the_methods'_highest_and_lowest_ionisation_energies": [1.8e-13, 1.8e-13]}}, "on_G₀W₀'s_levels": {"G₀W₀_levels_[binding_eV,kinetic_eV,electrons,make-up]": [[8.3, 17.9, 1, "69% I 5p, 25% Se 4p"], [9.3, 15.6, 1, "80% I 5p"], [9.6, 14.7, 3, "95% I 5p"], [9.7, 13.6, 2, "98% I 5p"], [10.0, 13.5, 2, "99% I 5p"], [10.1, 13.3, 1, "95% I 5p"], [10.3, 13.7, 1, "96% I 5p"], [10.7, 12.8, 2, "98% I 5p"], [11.9, 12.5, 1, "50% I 5p, 48% Se 4p"], [12.5, 13.2, 1, "61% Se 4p, 36% I 5p"], [13.2, 14.1, 2, "48% I 5p, 43% Se 4p"], [13.4, 13.9, 2, "52% I 5p, 40% Se 4p"], [19.5, 13.2, 1, "69% I 5s, 24% Se 4s"], [19.9, 13.3, 1, "70% I 5s, 24% Se 4s"], [21.2, 10.3, 2, "88% I 5s"], [21.5, 10.9, 2, "88% I 5s"], [24.3, 9.3, 2, "58% Se 4s, 32% I 5s"]], "BEB_cross_section_Å²": {"10 eV": 0.549, "12 eV": 3.14, "15 eV": 7.44, "20 eV": 12.9, "30 eV": 18.9, "50 eV": 21.8, "70 eV": 21.2, "100 eV": 19.1, "200 eV": 13.7, "500 eV": 7.4, "1000 eV": 4.34}, "its_peak": {"eV": 52, "Å²": 21.8}, "BEB_rate_coefficient_for_Maxwellian_electrons_m³_per_s": {"kT = 2 eV": 1.4e-15, "kT = 3 eV": 9.5e-15, "kT = 5 eV": 5e-14, "kT = 10 eV": 2.1e-13}, "agreement": "Its first level, at 8.33 eV, is within 1% of ωB97M-V's vertical ionisation energy without its spin–orbit shift. Its peak is 12% above that on Hartree–Fock's levels, and its rate at kT = 3 eV is 26% above theirs."}, "in_ωB97M-V": {"dipole_moment_D": 1.1, "mean_polarisability_Å³": 24.2}, "atoms_in_ωB97X-D3(BJ)_Å": "Se 0.000 0.000 0.000; I -1.089 -2.218 -0.896; I -0.553 2.564 0.030; I -0.085 -0.462 2.428", "run_times": ["ωB97X-D3(BJ) relaxations of a neutral species, with its vibrations, and its single points in four functionals and with spin–orbit coupling, and its ions at that structure, its Hartree–Fock orbitals and its dipole in small fields, in PySCF (4 atoms): 759 s on 8 vCPUs (AMD EPYC).", "ωB97X-D3(BJ) single points of a neutral and its cation, with the neutral's Hartree–Fock orbitals and G0W0 levels, in PySCF (4 atoms): 173 s on 8 vCPUs (AMD EPYC)."]}